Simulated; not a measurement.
{"material": "amorphous Si₉₀B₁₀ oxynitride with 25% N", "nominal_atomic_percent": {"B": 3.66, "N": 15.85, "O": 47.56, "Si": 32.93}, "how_its_cells_were_made": "The learned potential PET-MAD-S 1.6 cooled 6 melts of about 99 atoms (starting temperature 4100 to 4500 K) at 110 to 120 K/ps, with its pressure corrected to DFT's, to 45% of their starting temperature, and then to 300 K in a few ps. VASP, in r²SCAN+rVV10 without spin, then relaxed each glass's atoms and volume at 0 K. Springs kept the hot anions from pairing. So fast a quench leaves more disorder than a real glass has, and the composition may really crystallise or unmix.", "caution": "Some of these results are doubtful; see the notes after them.", "cell": "Number 4 of 6. One cell's values scatter about the glass's.", "atoms_in_the_cell": {"B": 4, "N": 16, "O": 48, "Si": 33}, "structure": {"method": "A learned potential's quench, last relaxed in r²SCAN+rVV10 by our DFT code.", "cubic_cell_side_angstrom": 11.253, "positions_angstrom": {"B": [[9.39, 9.81, 7.24], [2.01, 6.04, 3.28], [7.87, 1.71, 1.18], [1.65, 5.46, 10.81]], "N": [[0.97, 9.55, 4.68], [9.92, 4.67, 10.19], [7.59, 1.55, 6.58], [2.42, 4.46, 10.51], [9.78, 8.22, 0.39], [1.84, 8.7, 7.31], [10.96, 7.34, 5.6], [8.03, 9.94, 7.11], [2.05, 4.07, 6.76], [9.33, 9.19, 4.26], [10.69, 9.61, 7.27], [0.58, 6.16, 0.07], [4.9, 4.13, 2.96], [7.21, 4.85, 3.01], [9.43, 6.31, 3.97], [6.64, 8.27, 11.18]], "O": [[10.52, 0.4, 4.02], [9.87, 10.84, 11.12], [2.49, 3.41, 4.0], [3.0, 0.18, 4.84], [7.97, 0.19, 3.73], [0.06, 2.32, 5.91], [6.18, 0.31, 8.47], [0.14, 2.96, 8.37], [2.34, 5.91, 4.63], [3.94, 8.48, 1.1], [4.65, 1.86, 6.11], [3.83, 8.94, 4.43], [1.27, 8.61, 0.7], [8.28, 9.64, 1.76], [8.66, 3.11, 8.53], [2.77, 10.66, 0.14], [5.41, 6.83, 4.02], [5.34, 6.3, 1.46], [9.44, 2.71, 4.04], [9.22, 4.0, 6.2], [0.45, 3.57, 0.88], [0.25, 8.35, 9.58], [9.72, 5.07, 1.66], [8.19, 7.48, 6.14], [3.76, 0.59, 9.42], [0.78, 6.61, 3.06], [6.5, 9.2, 3.7], [7.77, 1.22, 11.17], [8.76, 0.34, 8.86], [6.84, 2.4, 1.74], [0.13, 4.58, 4.7], [6.47, 2.39, 4.3], [2.15, 1.39, 7.1], [10.91, 10.02, 2.22], [9.06, 1.45, 1.85], [4.76, 7.12, 10.18], [2.71, 5.42, 2.31], [2.92, 2.88, 1.45], [4.98, 9.45, 9.2], [4.08, 10.8, 7.08], [1.28, 10.75, 9.24], [1.76, 1.74, 10.66], [10.18, 1.99, 10.31], [5.8, 8.53, 6.1], [7.9, 7.04, 1.96], [2.48, 10.08, 2.59], [6.6, 3.76, 6.61], [6.86, 7.79, 8.4]], "Si": [[10.83, 10.07, 3.85], [6.17, 2.33, 5.89], [1.89, 3.16, 0.19], [1.16, 2.73, 7.13], [11.08, 6.2, 4.33], [2.6, 9.42, 1.12], [5.87, 8.18, 9.6], [9.36, 7.64, 5.04], [6.41, 3.33, 3.0], [9.13, 0.82, 10.36], [0.85, 9.37, 8.46], [9.25, 1.22, 3.45], [10.1, 3.31, 9.33], [5.33, 8.37, 4.55], [7.16, 8.42, 6.94], [8.09, 8.09, 0.79], [10.33, 3.36, 5.23], [4.72, 10.9, 8.56], [2.33, 0.33, 10.15], [5.08, 7.51, 0.49], [7.6, 0.31, 7.74], [0.16, 7.78, 11.08], [7.95, 9.86, 3.46], [8.61, 5.71, 2.62], [8.09, 3.19, 7.06], [9.87, 9.8, 1.04], [2.03, 4.4, 5.21], [3.27, 3.88, 2.64], [0.66, 8.68, 6.17], [10.69, 4.78, 0.36], [5.68, 5.67, 2.9], [3.41, 0.79, 6.29], [2.6, 10.0, 4.19]]}}, "density": {"method": "The volume that VASP's r²SCAN+rVV10 gave after the learned potential's quench.", "known_error": "It was 4% from the measured density (root mean square) in 45 oxide glasses and dense films.", "g_per_cm3": 2.29}, "thermal_conductivity": {"method": "Calculated by the harmonic theory of Allen and Feldman, in r²SCAN+rVV10 without spin, by our plane-wave PAW DFT code. That relaxed the cell's atoms again at its volume, to 0.003 eV/Å, and found its force constants by perturbation theory, at 500 eV and Γ. They were interpolated to 4×4×4 wavevectors, with the long-ranged forces of the Born charges. A mode's diffusivity sums its couplings to the others by the heat flux, and we gave that sum's delta function a Gaussian's standard deviation of 1.6 meV, which is four spacings of the lower half of the modes. The modes have Bose–Einstein statistics, and the structure is frozen at every temperature. Anharmonicity, the long free paths of sound waves, any electrons' heat and a film's interfaces are left out.", "known_error": "It usually reads low, and it failed its check on films. For about 55 bulk oxide glasses at room temperature, it gave a median 0.8 of the measured value, and 0.65 to 1.1 for eight in ten. About a quarter of those were measured as diffusivities, which we multiplied by our own heat capacities. For 19 oxide and nitride films the median was 0.8 too, but that range was 0.5 to 1.6, and it predicted the changes between one laboratory's films no better than assuming none. In–Zn and In–Ga–Zn oxides read 0.45 to 0.75, and no oxide of Hf or Zr could be checked. Other temperatures are nearly unchecked, and the cold values can be much lower still, as Si₃N₄'s was at 100 K.", "at_300_k_w_per_m_k": 0.909, "along_x_y_and_z_at_300_k_w_per_m_k": [0.963, 0.785, 0.979], "by_temperature_w_per_m_k": {"100 K": 0.408, "150 K": 0.596, "200 K": 0.732, "250 K": 0.833, "300 K": 0.909, "400 K": 1.01, "500 K": 1.08, "600 K": 1.12}}, "dielectric_response": {"method": "Perturbation theory in r²SCAN+rVV10 by our DFT code, on a shifted 2×2×2 mesh, with the ions' part from the harmonic modes at Γ. One soft mode can dominate that part in a cell.", "known_error": "These weren't themselves checked against measurements. In 356 oxide cells both constants were a median 2% above those of a method in VASP, whose static constant erred by about 25% against measured oxides. That one was 1.6 to 1.8 times too high for five of nine films with much La or Zr, and only 0.4 to 0.6 of the four highest measured constants, those of Nb₂O₅, SrTa₂O₆, LaLuO₃ and a bismuth borate.", "electronic_dielectric_constant": 2.46, "static_dielectric_constant": 4.5, "mean_born_charges_e": {"B": 1.76, "N": -1.9, "O": -1.7, "Si": 3.18}}, "notes_on_the_results": {"caution": ["In this cell, as last relaxed in r²SCAN+rVV10 by our DFT code, boron has only two neighbours within 2 Å at 2 of 4 sites. The learned potential's fast quench often leaves such atoms, which a real glass needn't have. In r²SCAN+rVV10, cells with them typically have a harmonic mode at 1,800 to 2,100 cm⁻¹, which cells without them lack."]}, "run_times": ["r²SCAN+rVV10 relaxation, perturbation theory with a field and Allen–Feldman sums in our DFT code (101 atoms): 386 s on 16 vCPUs (AMD EPYC)."]}